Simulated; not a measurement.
{"formula": "NaBiO3", "space_group": "R-3", "property": "Seebeck coefficient against doping and temperature", "of": {"carriers": "holes"}, "method": {"name": "Boltzmann equation at a constant relaxation time, on HSE06's bands with spin–orbit coupling", "program": "The DFT code and BoltzTraP2 26.3.1", "known_error": "In our only tests with gaps over 1 eV in r²SCAN, on three oxides and TiCoSb, whose gaps reach 2.2 eV, it fell short of all 14 measured coefficients, typically by a third. Our tests had bands that were fitted to HSE06's levels at fewer k-points."}, "notes": ["Each mass is that of one parabolic band with as many holes and the same conductivity or Seebeck coefficient.", "The values without an axis are for grains of all orientations side by side.", "While one sign of carrier conducts, the coefficient depends on how the relaxation time changes with energy, and not on its length. The second set of values has scattering in proportion to the density of states, which in doped crystals missed measurements by more, nearly always falling short, and sometimes had the wrong sign.", "Doping only moves the Fermi level in the static crystal's bands, which is crude at 10²¹ per cm³. Phonon drag and polarons are left out, and whether the crystal can be so doped or so heated isn't calculated.", "The remaining notes are on the crystal's structure and ground state.", "The gap in r²SCAN is typically 20 to 30% too narrow, by our tests."], "caution": "Some of these results are doubtful; see the notes after them.", "values": {"net_doping_per_cm3": [1e+18, 1e+19, 1e+20, 1e+21], "seebeck_coefficient_microvolt_per_K": {"300 K": [836, 637, 439, 240], "600 K": [896, 697, 499, 301], "900 K": [933, 735, 537, 338]}, "seebeck_coefficient_with_scattering_by_density_of_states_microvolt_per_K": {"300 K": [807, 609, 411, 214], "600 K": [891, 692, 494, 297], "900 K": [954, 755, 557, 360]}, "seebeck_coefficient_by_axis_microvolt_per_K": {"a": {"300 K": [834, 635, 437, 238], "600 K": [891, 693, 494, 296], "900 K": [926, 727, 529, 330]}, "c": {"300 K": [859, 660, 462, 264], "600 K": [932, 733, 535, 338], "900 K": [983, 785, 587, 389]}}, "conductivity_over_relaxation_time_1e18_per_ohm_m_s": {"300 K": [0.0026, 0.026, 0.26, 2.5], "600 K": [0.0013, 0.013, 0.13, 1.3], "900 K": [0.00094, 0.0094, 0.094, 0.92]}, "conductivity_over_relaxation_time_by_axis_1e18_per_ohm_m_s": {"a": {"300 K": [0.0036, 0.036, 0.36, 3.3], "600 K": [0.0018, 0.018, 0.18, 1.7], "900 K": [0.0012, 0.012, 0.12, 1.2]}, "c": {"300 K": [0.0007, 0.007, 0.07, 0.67], "600 K": [0.00045, 0.0045, 0.045, 0.44], "900 K": [0.00038, 0.0039, 0.038, 0.38]}}, "fermi_level_below_the_valence_band_top_eV": {"300 K": [-0.21, -0.15, -0.09, -0.03], "600 K": [-0.47, -0.35, -0.23, -0.11], "900 K": [-0.74, -0.56, -0.38, -0.2]}, "conductivity_mass_in_electron_masses": {"300 K": [11, 11, 11, 11], "600 K": [21, 21, 21, 22], "900 K": [30, 30, 30, 31]}, "seebeck_mass_in_electron_masses": {"300 K": [14, 14, 14, 13], "600 K": [11, 11, 11, 11], "900 K": [10, 10, 10, 9.9]}, "highest_power_factor_over_relaxation_time_1e10_W_per_m_K2_s": {"300 K": 14, "600 K": 12, "900 K": 10}, "doping_at_that_power_factor_per_cm3": {"300 K": 1e+21, "600 K": 1e+21, "900 K": 1e+21}, "seebeck_coefficient_at_that_power_factor_microvolt_per_K": {"300 K": 240, "600 K": 301, "900 K": 338}, "gap_of_these_bands_eV": 2.65}, "structure": {"cell": {"a": 5.586, "c": 15.893}, "sites": [["Na", "6c", 0, 0, 0.1388], ["Bi", "6c", 0, 0, 0.3433], ["O", "18f", 0.0169, 0.3869, 0.9254]], "relaxed_in": "r²SCAN", "starting_structure": "a measured one from the Crystallography Open Database"}, "ground_state": {"method": "r²SCAN", "program": "dft", "energy_above_hull_meV_per_atom": 0, "magnetic_order": "none"}, "notes_on_the_results": {"notes": ["The holes are so heavy that they may hop rather than move in bands, which the calculation assumes.", "HSE06's levels were calculated at every k-point. A rough fit to them, from r²SCAN's bands, served only to choose the first of those k-points.", "The bands have a gap of 2.65 eV, against a gap of 1.75 eV in r²SCAN with spin–orbit coupling.", "Within 0.3 eV of their top, the valence bands have maxima at a point near k = (0.26, −0.13, 0.64) (6 valleys), at the zone-boundary point k = (0, 0, 1.5) (one valley, 0.04 eV lower), at a point near k = (0.5, −0.24, 0.09) (6 valleys, 0.12 eV lower), at a point near k = (0, 0, 0.68) (2 valleys, 0.13 eV lower) and further off at other points. Here k is in the reciprocal axes of the conventional cell. Valleys with a barrier of under 15 meV between them count as one. Where two bands cross, the interpolation can make the crossing look like a valley.", "The sums count the calculated bands' states within 1.2 eV of the band edges, with BoltzTraP2's limit on the Fermi function's argument (fd._FD_XMAX) set to 60. For the second set, our script finds the mean squared velocity at each energy in bins of 0.005 meV, on up to eight randomly shifted k-meshes.", "BoltzTraP2 interpolated the bands from 94 k-points that symmetry leaves distinct, and misses further points near the edges by about 3 meV. As a check, the sums were repeated with those further points in the interpolation, with other random shifts. That changes the given tables of Seebeck coefficients and conductivities by 7% or less, with a coefficient's size taken as at least 86 μV/K and at most 500.", "The highest power factor is sought among the dopings of 10¹⁷ to 10²¹ per cm³ that give the coefficient the carriers' own sign, and leave the Fermi level within 0.5 eV of the gap. At 300, 600 and 900 K it is still rising at one of those limits."]}, "run_times": {"this_property": ["r²SCAN+SOC single point with band energies, 4 runs (10 atoms, 4×4×4 k-mesh): from 8 s (bands at 15 k-points) to 11 s (bands at 73 k-points) on 16 vCPUs (AMD EPYC), summing to 36 s.", "r²SCAN+SOC single point with band energies, 2 runs (10 atoms, 4×4×4 k-mesh): 10 s (bands at 4 k-points) and 13 s (bands at 6 k-points) on 4 vCPUs (AMD EPYC).", "Gaussian-process model of a hybrid's correction to the bands, 4 runs: 1 to 3 s each on 4 vCPUs (Intel Xeon), summing to 8 s.", "HSE06+SOC single point with band energies, 3 runs (10 atoms, 3×3×3 k-mesh, light settings): from 58 s (bands at 20 k-points) to 1.8 min (bands at 27 k-points) on 16 vCPUs (AMD EPYC), summing to 3.9 min.", "HSE06+SOC single point with band energies (10 atoms, 3×3×3 k-mesh, bands at 134 k-points, light settings): 11 min on 16 vCPUs (Intel Xeon).", "BoltzTraP2, band interpolation and Boltzmann transport, 2 runs (10 atoms, 12 bands): 18 s (94 irreducible k-points) and 19 s (134 irreducible k-points) on 4 vCPUs (AMD EPYC).", "BoltzTraP2, band interpolation and search for valleys (10 atoms, 12 bands, 94 irreducible k-points): 3 s on 4 vCPUs (AMD EPYC).", "Together these used 4.3 vCPU-hours."]}}